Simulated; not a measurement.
{"formula": "GdRh4B4", "space_group": "P4_2/nmc", "property": "orbital make-up of the electronic states", "method": {"name": "r²SCAN, with Löwdin's projections of the states", "program": "our DFT code", "known_error": "In our tests on 61 crystals, our DFT code and VASP agreed within 0.05 eV on a centre and 1 point on a share nine times in ten, but another choice of orbitals often changes a share by 10 to 60% of itself, and typically moves a centre by 0.1 eV, or by 0.3 for an early metal's d and 0.7 for a metal's p."}, "notes": ["Our DFT code projects the states on free atoms' orbitals, made orthogonal by Löwdin's method, and our own script averages over energy, so counts and shares are approximate.", "The remaining notes are on the crystal's structure and ground state.", "A real form can lie above another if it is made at high pressure or temperature. DFT can also misrank two forms, as r²SCAN puts rutile above anatase, and hcp Co above bcc.", "r²SCAN can choose the wrong magnetic order in a metal."], "caution": "The crystal's structure or ground state is in some doubt; see the notes after the results.", "structure": {"origin_choice": 2, "cell": {"a": 5.318, "c": 7.442}, "sites": [["Gd", "2a", 0.75, 0.25, 0.75], ["Rh", "8g", 0.25, 0.5016, 0.6053], ["B", "8g", 0.25, 0.0803, 0.9008]], "relaxed_in": "r²SCAN", "starting_structure": "a calculated one from the Materials Project"}, "values": {"filled_shells": null, "shares_at_the_fermi_level_percent": null}, "ground_state": {"method": "r²SCAN", "program": "our DFT code", "energy_above_hull_meV_per_atom": 25, "magnetic_order": "antiferromagnetic", "kind_of_order_is_decided_in_this_method": false}, "notes_on_the_results": {"notes": ["A run for this analysis departs from the ground state's: a moment differs by 14.05 μB. So one of the two isn't converged, or they are in different states. For that reason its figures, which follow, don't count as the crystal's values. Filled states per atom, of the shells that this analysis covers, with their centre, and in brackets their mean energies around the 10% and the 90% mark: Gd 5d, 2.0 electrons at −3.63 eV (−8.77 to −0.60); Gd 4f, 7.1 electrons at −5.03 eV (−5.21 to −4.79); Rh 4d, 8.1 electrons at −3.55 eV (−6.46 to −1.28); B 2p, 2.4 electrons at −4.69 eV (−7.90 to −1.31). Energies are from the Fermi level, and states are counted down to −12 eV, or −17 for Gd 5d and B 2p. A shell may have gaps between its marks, and a little weight in a distant band can pull either one far out. The d shell of Gd is wide enough to take in part of its neighbours' states, so its count can be too high.", "A run for this analysis departs from the ground state's: a moment differs by 14.05 μB. So one of the two isn't converged, or they are in different states. For that reason its figures, which follow, don't count as the crystal's values. States at the Fermi level, per eV and per atom of each element: Gd 5d 0.571, Gd 4f 0.032, Rh 4d 0.568 and B 2p 0.281. So the states there are 13% Gd 5d, 1% Gd 4f, 52% Rh 4d, 26% B 2p and 9% in other orbitals. The d shell of Gd is wide enough to take in part of its neighbours' states, so its share can be too high. All the states, of both spins, per eV and atom: 0.488 at the Fermi level. Below it they average 0.465 over 0.3 eV and 0.425 over 1.5 eV, and above it 0.378 and 0.413. Within 1.5 eV of the Fermi level, and averaged over about 0.1 eV, that density is highest (0.98) at the lower end of that range. It is lowest (0.17) at −0.85 eV.", "The remaining notes are on the crystal's structure and ground state.", "Another structure of this formula, one built by analogy with a form of GdIr₄B₄, in space group P4_2/n, lies 23 meV per atom below the crystal.", "The magnetic order is undecided, since the lowest states are too close to rank with confidence."]}, "run_times": {"this_property": ["Our DFT code, r²SCAN single point with density of states, 2 runs (18 atoms, 1,521-point k-mesh for the density of states, spin-polarised): 3.1 min (245 k-points) and 28 min (700 k-points) on 16 vCPUs (AMD EPYC)."]}}